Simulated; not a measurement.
{"formula": "Ca2Pd4AuSb3", "space_group": "P-4m2", "property": "Mössbauer parameters", "of": {"nucleus": "121Sb"}, "method": {"name": "r²SCAN", "program": "dft", "known_error": "In our tests its isomer shifts missed 16 measured ones by 0.5 mm/s on average, and its quadrupole couplings missed 83 measured ones of various elements, three of them Sb's, by 10% in the median."}, "notes": ["The parameters are for atoms at rest. Velocities are for the γ ray of 37.13 keV. The coupling is eQVzz, for the ground level's tabulated quadrupole moment Q of −543 mb (Stone, IAEA, INDC(NDS)-0833, 2021). A site's number counts its element's sites in the structure's order.", "The isomer shift is against InSb, from the density at the nucleus by a straight line that is fitted to the measured shifts of 16 sites. In our tests that line put InSb itself at +0.47 mm/s, and not at zero. How well it ranks similar crystals hasn't been tested.", "Spin–orbit coupling is left out, which can move the gradients at and beside Au and Sb. In our tests it moved some heavy elements' by next to nothing, and Bi's in Bi₂Se₃ by over half.", "Where the asymmetry is near 1, the signs and Vzz's axis say little."], "caution": "Some of these results are doubtful; see the notes after them.", "structure": {"cell": {"a": 4.443, "c": 11.04}, "sites": [["Ca", "2g", 0, 0.5, 0.2538], ["Pd", "1a", 0, 0, 0], ["Pd", "1b", 0.5, 0.5, 0], ["Pd", "2g", 0, 0.5, 0.6378], ["Au", "1c", 0.5, 0.5, 0.5], ["Sb", "1d", 0, 0, 0.5], ["Sb", "2g", 0, 0.5, 0.868]], "relaxed_in": "r²SCAN", "starting_structure": "a calculated one from the Alexandria database"}, "values": {"sites": {"Sb1": {"isomer_shift_mm_per_s": 0.4, "quadrupole_coupling_mm_per_s": 3.79, "Vzz_1e21_V_per_m2": -8.66, "asymmetry": 0, "Vzz_axis": "along c"}, "Sb2": {"isomer_shift_mm_per_s": 1.66, "quadrupole_coupling_mm_per_s": -1.02, "Vzz_1e21_V_per_m2": 2.33, "asymmetry": 0.9, "Vzz_axis": "at right angles to c"}}, "mean_isomer_shift_mm_per_s": 1.24}, "ground_state": {"method": "r²SCAN", "program": "dft", "energy_above_hull_meV_per_atom": 49, "magnetic_order": "none"}, "notes_on_the_results": {"notes": ["At Sb2, a coarser mesh of k-points changes the quadrupole coupling by 0.10 mm/s.", "By Löwdin's projections, Sb1's valence shell holds 1.64 s and 3.66 p electrons, of which the p orbital along the axis of Vzz holds 1.25 electrons, and the two across it 1.20 each on average; Sb2's valence shell holds 1.56 s and 3.66 p electrons, of which the p orbital along the axis of Vzz holds 1.23 electrons, and the two across it 1.21 each on average. These counts move charge from anions to cations, so they compare only between sites with like neighbours, and to about 0.03 electron. In our tests an imbalance of under 0.2 electron followed the gradient poorly. In a few test crystals an s electron was worth about −19 mm/s of shift, and a p electron +1."]}, "run_times": {"this_property": ["r²SCAN single point with electric field gradients (10 atoms, 1,960 k-points): 70 s on 16 vCPUs (Intel Xeon).", "r²SCAN single point with electric field gradients (10 atoms, 784 k-points): 38 s on 4 vCPUs (AMD EPYC).", "r²SCAN single point (10 atoms, 384 k-points): 63 s on 4 vCPUs (Intel Xeon).", "Together these used 25 vCPU-minutes."]}}